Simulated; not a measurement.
{"formula": "Tm", "space_group": "P6_3/mmc", "property": "the elastic constants, and the bulk, shear and Young's moduli, in HSE06", "method": {"name": "small strains in HSE06, starting from the crystal as relaxed in HSE06", "program": "dft", "run_in": "HSE06", "by_quantity": ["elastic constant C₁₁, elastic constant C₁₂, elastic constant C₁₃, elastic constant C₃₃, elastic constant C₄₄, elastic constant C₆₆, isotropic Poisson's ratio, isotropic shear modulus, isotropic Young's modulus: HSE06; perhaps far from converged in the k-mesh"], "in_general": "The crystal is relaxed in HSE06, with D3 dispersion if its ground state is in HSE06+D3 or has layers, chains or molecules, and strained slightly along each independent direction, in its magnetic order. Each cell's atoms are relaxed on a coarse k-mesh, and r²SCAN's change of stress on a fine one corrects for that, except in magnetic, correlated or nearly gapless insulators. The moduli are Hill's means at 0 K. The DFT code relaxes the crystal and each strained cell's atoms, and gives the stresses. Our own scripts combine them and fit the constants.", "caveats": ["A hybrid's shear constants of a metal may be far from converged on this k-mesh, and any instability may be the mesh's. In one test in PBE0, C₁₁ − C₁₂ ran from −29 to +86 GPa over five meshes.", "Our PAW files hold the 4f electrons of Tm in the core, as those of a trivalent ion, so its 4f moments and levels are left out unless a method treats that shell by name."]}, "caution": "Some of these results are doubtful; see the notes after them.", "structure": {"cell": {"a": 3.551, "c": 5.715}, "sites": [["Tm", "2c", "1/3", "2/3", 0.25]], "relaxed_in": "HSE06", "starting_structure": "a measured one from the Crystallography Open Database"}, "values": {"bulk_modulus_in_HSE06_in_GPa": 46, "shear_modulus_in_HSE06_in_GPa": 36, "Young's_modulus_in_HSE06_in_GPa": 85}, "notes_on_the_results": {"notes": ["The DFT code strained the relaxed crystal in HSE06. Its largest moment is 0.37 μB. Its stresses are corrected for a coarse k-mesh by runs of r²SCAN. r²SCAN has next to no gap there, so that correction is rough. In our tests on six metals, a third fewer k-points along each axis of the coarse mesh moved the bulk modulus by up to 1% and the shear modulus by up to 17%. None of the six had moments, and a magnet's moduli may move more. HSE06 is poor for d metals. In a magnetic alloy or element, HSE06 has several states of the d orbitals, and one of lower symmetry may lie below this one. In our tests in HSE06 one did in four of eight such metals, by 0.04 to 0.21 eV per atom.", "Elastic constants in GPa (atoms relaxed under strains of about 2%, x along a and y in the plane of a and b): C₁₁ = 95.7, C₁₂ = 31.9, C₁₃ = 15.2, C₃₃ = 101, C₄₄ = 35.6.", "A polycrystal, by Hill's mean: bulk modulus 46.3 GPa, shear modulus 35.7 GPa, Young's modulus 85.3 GPa, Poisson's ratio 0.19.", "Held at the hybrid's lattice and not its own, and with its atoms relaxed, r²SCAN gives a bulk modulus of 43.1 GPa and a shear modulus of 32.3 GPa."], "on_the_method": {"caveats": ["The DFT code strained the relaxed crystal in HSE06. Its largest moment is 0.37 μB. Its stresses are corrected for a coarse k-mesh by runs of r²SCAN.", "r²SCAN has next to no gap there, so that correction is rough. In our tests on six metals, a third fewer k-points along each axis of the coarse mesh moved the bulk modulus by up to 1% and the shear modulus by up to 17%.", "None of the six had moments, and a magnet's moduli may move more. HSE06 is poor for d metals. In a magnetic alloy or element, HSE06 has several states of the d orbitals, and one of lower symmetry may lie below this one. In our tests in HSE06 one did in four of eight such metals, by 0.04 to 0.21 eV per atom."]}}, "run_times": {"this_calculation": ["r²SCAN relaxation in a fixed cell for the elastic constants, 5 runs (2 atoms, 7,406 k-points, spin-polarised): from 12 s (1 step) to 2.0 min (3 steps) on 16 vCPUs, summing to 4.5 min.", "HSE06 relaxation in a fixed cell for the elastic constants, 5 runs (2 atoms, 847 k-points, spin-polarised): from 3.1 min (1 step) to 12 min (2 steps) on 16 vCPUs, summing to 33 min.", "r²SCAN single point for the elastic constants, 13 runs (2 atoms, spin-polarised): from 14 s (847 k-points) to 72 s (7,406 k-points) on 4 vCPUs (Intel Xeon), summing to 7.8 min.", "r²SCAN single point for the elastic constants, 2 runs (2 atoms, 7,406 k-points, spin-polarised): 36 to 37 s each on 16 vCPUs (AMD EPYC).", "HSE06 single point for the elastic constants, 2 runs (2 atoms, 1,176 k-points, spin-polarised): 6.1 to 12 min each on 16 vCPUs (Intel Xeon).", "HSE06 single point for the elastic constants, unfinished (2 atoms, 1,176 k-points, spin-polarised): 5.0 h on 16 vCPUs (AMD EPYC).", "Together these used 96 vCPU-hours."]}}